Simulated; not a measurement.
{"property": "capture of carriers at a defect's level", "host": "silicon", "formula": "Si", "space_group": "Fd-3m", "defect": "Ge on a site of Si next to an interstitial N", "symbol": "Ge_Si–N_i", "level": "(+1/0)", "series": ["Capture at the levels of Ge_Si–N_i in silicon", "Capture at the (+1/0) level of Ge_Si in silicon, alone and with a neighbouring defect", "Capture at the (+1/0) level of N_i in silicon, alone and with a neighbouring defect"], "method": "Every value is calculated by DFT, and not measured, in our plane-wave PAW DFT code. Each is under its method's name: the screened hybrid HSE06; DD-r²SCAN, which is r²SCAN with a share of 1/ε∞ = 0.089 of unscreened exact exchange; the middle-range hybrid HISS; or plain r²SCAN, whose gap is too narrow. The cell has 216 sites, on r²SCAN's lattice, with a shifted 2×2×2 k-mesh and smooth cutoffs centred on 480 eV (HSE06 and HISS) and 510 eV (DD-r²SCAN and r²SCAN). Each charge's start came from a search of many sites, shapes and spins in r²SCAN and HSE06, on an earlier build. HSE06 relaxed those starts. To find two states that a downhill path joins, one charge's structure is then given the other charge and relaxed. Each method relaxed both states at those spins, and followed each along the line through the minima, with closed shells kept unpolarised. Lower electronic states were searched for at both minima's structures, and not at the other points. The points take a looser SCF tolerance than the default, which moved a test's energy by under 0.2 meV. Where the carrier leaves its orbital on the defect, the difference of the two curves is extended as a straight line. Levels have Kumagai and Oba's correction (Phys. Rev. B 89, 195205), and count from that method's own band edges. Cross-sections follow Alkauskas, Yan and Van de Walle (Phys. Rev. B 90, 075202), on each method's anharmonic curves. All take HSE06's electron–phonon coupling with the bands within 26 meV of the edge, uncorrected for the cell's charge, and a point charge's Sommerfeld factor at HSE06's harmonic mean mass. That analysis is by our own code. There is no spin–orbit coupling, dispersion term, vibrational entropy or narrowing of the gap by vibrations.", "lab_check": {"result": "This kind missed most of the marks that were set before it was compared with measurements. Only its levels passed. The figures are HSE06's, mostly for Si, Ge and GaN, and no gate oxide or silicon nitride was checked.", "levels": "Passed in HSE06 and DD-r²SCAN, and missed in the other two. 55 of 57 were found, and missed by 0.13 eV on average (10% of the gap), and by up to 0.67. DD-r²SCAN's missed by 0.13, HISS's by 0.18 and r²SCAN's by 0.28. Differences within a host missed by 0.14 eV, which is 90% of their mean size, though those over 0.2 eV had the right sign in 93% of pairs. The only three in oxides (Ga₂O₃ and ZnO) were all about 0.4 eV too shallow (34 to 71% of their depth). HSE06's gaps of GaN and AlN are 8% too narrow, and the other hybrids' 5 to 16% too wide. Oxides' gaps may be further off.", "relaxation_energies": "Missed. 20 were too large by 0.17 eV on average (53% of the measured mean), as an offset and not a factor, and the other hybrids' were larger still. In GaN about 0.07 eV of that comes from how the measured ones are defined. Changes within a host were good to 28%, and those over 0.1 eV had the right sign in 96% of pairs. Ten phonon energies were 37% too low, largely as they leave out the ions beyond the cell.", "light": "Missed. All 16 energies were too low, by 0.45 eV on average (17%; DD-r²SCAN's missed by 12% and HISS's by 11%) and by up to 1.3 in ZnO, though changes over 0.2 eV within a host all had the right sign. Ten widths in GaN were within 11% on average, but their order was unreliable.", "cross_sections": "Missed badly. 30 of 44 got a value. The 16 that release under three times their relaxation energy were off by a median factor of 10, and by up to 10⁵. The other 14 were off by a median factor of about 6,000, and by up to 10¹⁰ or more, nearly all too low, as were all 7 at attractive centres.", "barriers": "Missed. The cross-sections' own had a value for only 11, which missed by 0.02 eV on average, or as much as their size. Of the 16 classical barriers on the curves, 8 were under 0.1 eV, and the rest were 0.12 to 2.3 eV. So a high barrier or a small cross-section here doesn't show that the real capture is slow."}, "known_error": "A random sample, of 69 levels of 25 defects, was repeated in HSE06 in a cell about twice as large, at one k-point. In gaps over 2 eV the levels moved by 0.3% of the gap on average, the relaxation energies by 1.5% of their mean and the barriers by 5% of theirs. In narrower gaps those were 1.3%, 7% and 27%, the last mostly in a few cases. Cross-sections typically moved under twofold, but at worst by over 10⁵ (in Ge). By the later, fuller set of those repeats, about one in nine distances between the minima, and one in seven Huang–Rhys factors, moved by 10% or more. Searching 26 crossings in all coordinates changed their barriers by about 20% of their mean, and lowered 5 by over 0.1 eV. In a small cell, VASP's HSE06 repeated 172 sums of the two relaxation energies to 0.3% of their mean in the wider gaps, and to 0.5% in the narrower. In one more it ended in another electronic state, and was 55% higher. A barrier that rests on an extended curve is rough. Searching 61 defects again, with three times the random moves, found a lower state at 7 of their 183 stable charges (4%).", "definitions": "Q is the mass-weighted distance along the straight line from the higher charge's minimum (x = 0) to the lower's (x = 1). A charge's relaxation energy is its energy at the other's structure above its own minimum. Its phonon energy is from the cell's curvature along Q about that minimum, and its Huang–Rhys factor counts the phonons in its relaxation. A barrier on the curves is the least classical energy at which the two states meet, with the carrier at its band's edge. Tunnelling or a crossing off the line can make a real activation energy far lower, and a repulsive centre's field adds to it. Marcus's is (released − λ)²/4λ, for the mean relaxation energy λ, where the two are within twofold. A capture is inverted if it releases more than the final charge's relaxation energy. Light's energies are vertical ones, between the level and that band's edge. They're given where they lie in the gap and both charges keep the carrier on the defect, and don't show that it glows. A width is at half height, for a Gaussian. It takes one vibration along the line for all those in the cell, and so is narrower than they would give wherever soft and stiff ones both take part. A cross-section is for direct capture by many phonons alone, into one final structure, and is the coefficient over √(3kT/m), with the density-of-states mass. It leaves out capture through excited or hydrogen-like states, other vibrations, Auger capture and light, so a real one can be far larger. The carrier is taken to be in its band, though many oxides trap holes by themselves. A host's atom between the sites, with an empty site beside it, has sometimes just swung aside by about 1 Å, with its bonds whole. A small v is a vacancy.", "notes_with_values_in_HSE06_unless_they_name_another_method": ["Some of these results are doubtful; see the notes after them."], "band_gap_eV": {"HSE06": 1.14, "DD-r²SCAN": 1.15, "HISS": 1.42, "r²SCAN": 0.77}, "level_above_valence_band_eV": {"HSE06": 0.51, "DD-r²SCAN": 0.44, "HISS": 0.68, "r²SCAN": 0.25}, "distance_between_the_minima_u½Å": {"HSE06": 2.21, "DD-r²SCAN": 2.15, "HISS": 1.94, "r²SCAN": 2.2}, "longest_move_of_an_atom_Å": {"HSE06": 0.39, "DD-r²SCAN": 0.38, "HISS": 0.34, "r²SCAN": 0.39}, "states": [{"charge": 1, "net_spin_μB": 0, "structure_in_HSE06": "One N lies between the sites, with 3 Si at 1.69 to 1.78 Å. One Ge lies on a 4-fold site of Si, with 4 Si at 2.41 to 2.53 Å. Those two atoms are 3.76 Å apart.", "relaxation_energy_eV": {"HSE06": 0.19, "DD-r²SCAN": 0.18, "HISS": 0.2, "r²SCAN": 0.16}, "phonon_energy_meV": {"HSE06": 18, "DD-r²SCAN": 18, "HISS": 21, "r²SCAN": 17}, "Huang_Rhys_factor": {"HSE06": 10.0, "DD-r²SCAN": 9.7, "HISS": 9.6, "r²SCAN": 9.2}}, {"charge": 0, "net_spin_μB": 1, "structure_in_HSE06": "One N lies between the sites, with 3 Si at 1.72 to 1.77 Å. One Ge lies on a 4-fold site of Si, with 4 Si at 2.41 to 2.49 Å. Those two atoms are 3.75 Å apart.", "relaxation_energy_eV": {"HSE06": 0.1, "DD-r²SCAN": 0.11, "HISS": 0.11, "r²SCAN": 0.1}, "phonon_energy_meV": {"HSE06": 22, "DD-r²SCAN": 23, "HISS": 23, "r²SCAN": 22}, "Huang_Rhys_factor": {"HSE06": 4.8, "DD-r²SCAN": 4.6, "HISS": 4.6, "r²SCAN": 4.3}}], "electron_capture": {"reaction": "Ge_Si–N_i(+1) + e⁻ → Ge_Si–N_i(0)", "centre": "attractive", "energy_released_eV": {"HSE06": 0.63, "DD-r²SCAN": 0.71, "HISS": 0.74, "r²SCAN": 0.53}, "barrier_on_the_curves_eV": {"HSE06": "not found, as the level stops moving", "DD-r²SCAN": "not found, as the level stops moving", "HISS": "not found, as the level stops moving", "r²SCAN": "not found, as the level stops moving"}, "Marcus's_barrier_eV": {"HSE06": 0.4, "DD-r²SCAN": 0.58, "HISS": 0.54, "r²SCAN": 0.32}, "emitted_light_eV": {"HSE06": 0.52, "DD-r²SCAN": 0.61, "HISS": 0.63, "r²SCAN": 0.43}, "absorbed_light_that_frees_the_carrier_eV": {"HSE06": 0.82, "DD-r²SCAN": 0.89, "HISS": 0.94, "r²SCAN": 0.68}, "no_cross_section": "The curves give none."}, "hole_capture": {"reaction": "Ge_Si–N_i(0) + h⁺ → Ge_Si–N_i(+1)", "centre": "neutral", "energy_released_eV": {"HSE06": 0.51, "DD-r²SCAN": 0.44, "HISS": 0.68, "r²SCAN": 0.25}, "barrier_rests_on_an_extended_curve_in": "HSE06", "barrier_on_the_curves_eV": {"HSE06": 0.67, "DD-r²SCAN": 0.36, "HISS": "not found, as the level stops moving", "r²SCAN": 0.03}, "Marcus's_barrier_eV": {"HSE06": 0.23, "DD-r²SCAN": 0.15, "HISS": 0.45, "r²SCAN": 0.03}, "emitted_light_eV": {"HSE06": 0.33, "DD-r²SCAN": 0.26, "HISS": 0.48, "r²SCAN": 0.09}, "its_width_at_0_K_eV": {"HSE06": 0.13, "DD-r²SCAN": 0.12, "HISS": 0.15}, "absorbed_light_that_frees_the_carrier_eV": {"HSE06": 0.62, "DD-r²SCAN": 0.54, "HISS": 0.79, "r²SCAN": 0.34}, "doubts_on_the_cross_section": "With the coupling at Ge_Si–N_i(0) instead, HSE06 gives 2.7e-18 cm².", "direct_multiphonon_cross_section_at_300_K_cm²": {"HSE06": 2.5e-19, "DD-r²SCAN": 3.8e-18, "r²SCAN": 8.5e-16}, "its_range_among_the_hybrids_in_decades": 1.2, "in_HSE06": {"coupling_eV_per_u½Å": 0.0044, "coupling_taken_at": "Ge_Si–N_i(+1)", "Sommerfeld_factor_at_300_K": 1.0, "coefficient_at_300_K_cm³_per_s": 3.9e-12, "cross_section_cm²": {"150 K": 3.3e-20, "450 K": 1e-18}, "its_activation_energy_near_300_K_eV": 0.09}}, "agreement_between_methods": {"the_level_lies": {"in the gap's lower half": "HSE06, DD-r²SCAN, HISS and r²SCAN"}, "the_electron's_capture_is": {"inverted": "HSE06, DD-r²SCAN, HISS and r²SCAN"}, "the_hole's_capture_is": {"inverted": "HSE06, DD-r²SCAN, HISS and r²SCAN"}, "range_of_λ_among_the_hybrids_as_percent_of_its_mean": 10}, "atoms_in_HSE06": {"orbital_that_takes_the_carrier": "By Löwdin's projections at x = 0.5 and one k-point, which can make like atoms differ, it has 49% on Si1 (mostly p), and 8% on the half of the atoms that is furthest from the defect.", "bonds_and_near_distances_that_change_most_Å_from_+1_to_0": ["Si1–Si3 2.867 → 2.659", "Si2–Ge1 2.532 → 2.495", "Si1–N1 1.690 → 1.724", "Si8–Si10 2.424 → 2.446", "Si2–N1 1.779 → 1.758", "Si9–Si7 2.348 → 2.329"], "columns": "atom | place at x = 0, in Å from the defect's middle | move to x = 1, in Å | moments at x = 0 and 1, in μB", "nearest_atoms": ["Ge1 | -1.28 1.28 0.52 | -0.01 0.01 -0.03 | 0.00 0.01", "N1 | 1.28 -1.28 -0.52 | -0.01 0.01 0.01 | 0.00 0.03", "Si1 | 1.22 -1.22 1.17 | 0.27 -0.27 0.01 | 0.00 0.36", "Si2 | 0.09 -0.09 -1.11 | 0.00 0.00 0.04 | 0.00 0.02", "Si3 | 2.47 -2.47 -1.08 | -0.02 0.02 -0.02 | 0.00 0.04", "Si4 | -0.05 2.82 1.91 | -0.01 -0.01 -0.01 | 0.00 0.00", "Si5 | -2.82 0.05 1.91 | 0.01 0.01 -0.01 | 0.00 0.00", "Si6 | -2.75 2.75 -0.84 | -0.01 0.01 0.01 | 0.00 0.00", "Si7 | -0.23 -2.72 2.10 | 0.02 0.01 0.00 | 0.00 0.04", "Si8 | 3.81 -3.81 0.51 | -0.04 0.04 -0.01 | 0.00 0.06", "Si9 | 1.26 -4.03 3.35 | -0.03 -0.01 0.01 | 0.00 0.01", "Si10 | 5.25 -5.25 -0.82 | -0.01 0.01 0.02 | 0.00 0.05"]}, "curves_in_HSE06": {"columns": "x | Q in u½Å | the cell's energy in eV above its own minimum, of Ge_Si–N_i(+1) | of Ge_Si–N_i(0). Brackets mark a point that the curve leaves out, as one charge's electrons are changing their state there or before it, and a dash one that wasn't obtained.", "points": ["-2.82 | -6.24 | 2.597 | –", "-2.16 | -4.79 | 1.421 | –", "-1.55 | -3.44 | 0.654 | (0.626)", "-0.78 | -1.72 | 0.137 | (0.173)", "0.00 | 0.00 | 0.000 | 0.103", "0.25 | 0.55 | 0.012 | 0.081", "0.50 | 1.11 | 0.047 | 0.047", "0.75 | 1.66 | 0.105 | 0.015", "1.00 | 2.21 | 0.189 | 0.000", "1.78 | 3.93 | 0.647 | 0.214", "2.27 | 5.02 | 1.127 | 0.618", "2.86 | 6.33 | (1.933) | 1.402", "3.48 | 7.72 | (3.130) | 2.638"]}, "host_crystal": {"primitive_cell_Å": ["0.0000 2.7221 -2.7221", "-2.7221 -2.7221 0.0000", "0.0000 2.7221 2.7221"], "supercell_matrix": [[-3, -6, -3], [-3, 0, 3], [-3, 0, -3]], "nearest_image_Å": 16.3, "means_over_directions_in_HSE06": {"optical_permittivity": 11.22, "static_permittivity": 11.2}, "masses_of_one_band_and_valley_in_HSE06": {"electron": {"density_of_states": 0.32, "harmonic_mean": 0.26}, "hole": {"density_of_states": 0.57, "harmonic_mean": 0.22}}}, "notes_on_the_results": {"notes_with_values_in_HSE06_unless_they_name_another_method": ["In HSE06, DD-r²SCAN, HISS and r²SCAN the level stops moving along the line before it reaches the conduction band. An excited state, which an extended curve may follow, or other motions could still take it there, so this doesn't show that electrons are captured slowly.", "In HISS the level stops moving along the line before it reaches the valence band. An excited state, which an extended curve may follow, or other motions could still take it there, so this doesn't show that holes are captured slowly."]}, "run_times": ["HSE06 relaxation and search for lower electronic states in our DFT code, 3 runs (217 atoms): 43 to 55 s each on one H100.", "HSE06 in our DFT code: both charges' relaxations, the points of both curves, and the searches for lower electronic states (217 atoms): 516 s on one H100.", "HSE06 relaxation of the perfect supercell, and band edges in the primitive cell, in our DFT code (216 atoms): 28 s on one H200.", "HSE06 electron–phonon couplings with the band edges in our DFT code (217 atoms): 545 s on one H100.", "DD-r²SCAN in our DFT code: both charges' relaxations, the points of both curves, and the searches for lower electronic states (217 atoms): 700 s on one H100.", "DD-r²SCAN relaxation of the perfect supercell, and band edges in the primitive cell, in our DFT code (216 atoms): 21 s on one H200.", "HISS in our DFT code: both charges' relaxations, the points of both curves, and the searches for lower electronic states (217 atoms): 527 s on one H100.", "HISS relaxation of the perfect supercell, and band edges in the primitive cell, in our DFT code (216 atoms): 29 s on one H200.", "r²SCAN in our DFT code: both charges' relaxations, the points of both curves, and the searches for lower electronic states (217 atoms): 4,189 s on 32 vCPUs (AMD EPYC 9755).", "r²SCAN relaxation of the perfect supercell, and band edges in the primitive cell, in our DFT code (216 atoms): 48 s on 32 vCPUs (AMD EPYC)."]}